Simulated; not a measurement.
{"formula": "C9H12ClN", "space_group": "P-1", "property": "effective masses", "method": {"name": "r²SCAN+rVV10 without spin–orbit coupling or phonons, as the bare bands' conductivity masses, averaged over each edge's carriers at 300 K", "program": "The DFT code and BoltzTraP2 26.3.1"}, "notes": ["A carrier's mass is the harmonic mean over directions.", "The distance to the next band is the least at one k-point, among the states within 0.1 eV of the edge.", "Values are capped at 50 mₑ. A heavier mass is only rough, and the interpolation's noise can make it far too light.", "Coordinates of k are in the reciprocal axes of the conventional cell.", "The remaining notes are on the crystal's structure and ground state.", "In a crystal of molecules, the gap in r²SCAN+rVV10 was typically 35 to 45% narrower than by G₀W₀ in our tests."], "structure": {"cell": {"a": 6.861, "b": 7.418, "c": 9.335, "alpha": 87.4, "beta": 83.05, "gamma": 67.58}, "sites": [["C", "2i", 0.0019, 0.2215, 0.3529], ["C", "2i", 0.1628, 0.0831, 0.124], ["C", "2i", 0.1782, 0.6305, 0.5592], ["C", "2i", 0.1791, 0.0948, 0.414], ["C", "2i", 0.186, 0.6578, 0.8634], ["C", "2i", 0.3418, 0.9597, 0.1812], ["C", "2i", 0.3501, 0.965, 0.3288], ["C", "2i", 0.3741, 0.714, 0.8299], ["C", "2i", 0.4282, 0.4166, 0.1876], ["H", "2i", 0.1319, 0.6713, 0.9792], ["H", "2i", 0.1465, 0.6451, 0.4467], ["H", "2i", 0.1453, 0.0916, 0.0095], ["H", "2i", 0.1785, 0.1056, 0.5298], ["H", "2i", 0.1951, 0.4841, 0.5981], ["H", "2i", 0.2188, 0.508, 0.8316], ["H", "2i", 0.3276, 0.6473, 0.5685], ["H", "2i", 0.2926, 0.3745, 0.2055], ["H", "2i", 0.3402, 0.8698, 0.8236], ["H", "2i", 0.3918, 0.5724, 0.1843], ["H", "2i", 0.4738, 0.8621, 0.111], ["H", "2i", 0.4918, 0.8699, 0.3746], ["N", "2i", -0.0009, 0.2118, 0.2082], ["Cl", "2i", 0.1005, 0.2349, 0.7753]], "relaxed_in": "r²SCAN+rVV10", "starting_structure": "a measured one from the Crystallography Open Database"}, "values": {"electron_mass_mₑ": 14, "electron_masses_by_direction_mₑ": {"at 5° from the normal to the ab plane": 5.7, "at 4° from [1−10]": 33, "at 5° from [110]": "over 50"}, "electron_density_of_states_mass_mₑ": 14, "effective_density_of_conduction_states_at_300_K_per_cm3": 1.3e+21, "conduction_bottom_at": "zone-boundary point k = (0, 0.5, 0)", "distance_to_the_next_conduction_band_eV": 0.06, "hole_mass_mₑ": 8.7, "hole_masses_by_direction_mₑ": {"at 9° from c": 5.1, "at 6° from the normal to the bc plane": 10, "at 10° from b": 20}, "hole_density_of_states_mass_mₑ": 9.5, "effective_density_of_valence_states_at_300_K_per_cm3": 7.3e+20, "valence_top_at": "near k = (0.24, 0.17, 0.36)", "distance_to_the_next_valence_band_eV": 0.0}, "ground_state": {"method": "r²SCAN+rVV10", "program": "dft", "energy_above_hull_meV_per_atom": 194, "magnetic_order": "none"}, "notes_on_the_results": {"notes": ["Electrons, whose edge lies at the zone-boundary point k = (0, 0.5, 0): 5.74 mₑ at 5° from the normal to the ab plane, 32.8 at 4° from [1−10] and 130 at 5° from [110], with a harmonic mean of 14.1. Their density-of-states mass, with all bands and valleys, is 14.1 mₑ. At the edge's own wavevector, the next band lies 0.27 eV higher. Among the states within 0.1 eV of the edge, that vertical distance falls to about 0.06 eV."], "on_the_method": {"known_error": "We have no test on crystals of molecules or on bands as narrow as its electrons' and holes', whose masses depend strongly on the functional, and whose real carriers often hop as small polarons."}}, "run_times": {"this_property": ["r²SCAN+rVV10 single point with band energies, 6 runs (46 atoms, 24 k-points): from 6 s (bands at 2 k-points) to 25 s (bands at 290 k-points) on 16 vCPUs, summing to 98 s.", "BoltzTraP2, band interpolation and Boltzmann transport (46 atoms, 8 bands, 346 irreducible k-points): 6 s on 4 vCPUs (Intel Xeon).", "Together these used 27 vCPU-minutes."]}}